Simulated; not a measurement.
{"film": "amorphous In–Ga–Zn oxide (In:Ga:Zn = 3:2:1)", "defect": "one added H", "method": "Plane-wave PAW DFT in VASP 6.6.1, with the potentials In_d, Ga_d_GW, Zn, O and H, at 450 eV, in a periodic amorphous cell of about 72 metal atoms, made self-consistent at the one k-point (¼, ¼, ¼). Each run begins with a rough one in PBEsol, which in a charged cell gives a BRMIX warning, as it starts from neutral atoms. Every run is a single point at a structure that r²SCAN relaxed in our DFT code, in a cell that a learned potential had quenched. A defect's structure is a minimum from a search about one site. It needn't be the lowest there, nor its charge the stable one. The cell has one defect for about 100 O, and a uniform background cancels any charge. Its O are matched to the perfect film's by the least movement, which also names any vacant site, and a distance from the defect is from the nearest of that site and its H. r²SCAN and LAK are meta-GGAs, and HSE06 is a screened hybrid. A quadrupole coupling, as NMR sees it, is C_Q = eQV_zz/h, where V_zz is the largest principal value in size of the electric field gradient at the nucleus, with the atoms at rest and no spin. η is that tensor's asymmetry, from 0 to 1, and near 1 the sign of C_Q means little. Q is 2.85783 for ²H, −25.58 for ¹⁷O, 772 for ¹¹⁵In, 107 for ⁷¹Ga and 122 for ⁶⁷Zn, in mb (Pyykkö, Mol. Phys. 116, 1328, 2018), the last good to 8%. The cores are frozen, so their polarisation is left out. The atoms described are any H, any hydroxyl's O, the nearest metal to any H on metal and, where electrons are trapped, the nearby metal or pair of metals whose spheres gain most s electrons in r²SCAN. Beside an H, those must also match the metals that hold the electrons in our DFT code. If that leaves no O or no metal, the most changed one is added, which is that within 4 Å whose 1s level the defect moves most, up or down. In, Ga and Zn count as bonded to O within 2.65, 2.35 and 2.5 Å, and to H within 2.45, 2.2 and 2.25, and H to O within 1.3.", "film's_making": "The film is modelled by 8 cubic, periodic and stoichiometric cells of 174 atoms, with no surface and no hydrogen of their own. A learned potential cooled each from a melt, at 10 K/ps from 1,900 to 700 K, at no pressure. r²SCAN relaxed the cells to zero pressure, though a cube keeps a shear stress of about 1 GPa, and aged them: it put a vacancy (neutral, and +2) or a proton at each O, or a hydride beside each metal atom, relaxed, undid that and relaxed again, and kept any form that was over 0.04 eV lower with no O–O or metal–metal bond. A wider search can still find lower ones. A sputtered or ALD film isn't made so, and its structure may differ.", "known_errors": "Against PySCF's r²SCAN with all electrons in 11 small molecules, the gradients at In, Ga and Zn were on average 10 to 12% too small with the usual potentials, and 2 to 4% with semicore ones, which free the next s and p shells. With either they were about 4% too small at O, and 3% too large at H. In four cells of amorphous InGaZnO₄, semicore potentials raised In's by 10%, Ga's by 9% and Zn's by 4%. No value here is corrected for that. In five defects' cells with the usual potentials, a cutoff of 600 eV or four k-points moved an element's in r²SCAN by under 1% on average. No larger cell was tried, and no second code has repeated a film.", "lab_check": "Against seven measured couplings of Zn, Ga and O in crystalline oxides and hydroxides, r²SCAN's median miss was 20%, which misses our bar of 15%, LAK's 20% and HSE06's 18%. r²SCAN's were 20 to 26% too small at three Ga, 43% at the one Zn, and up to 17% too large at three O. With semicore potentials, which we tried afterwards, its median miss was 18%. We found none at In or H, or in a film.", "series": "Quadrupole couplings: added H atoms in amorphous In–Ga–Zn oxide (In:Ga:Zn = 3:2:1)", "cell": {"name": "cell 1, site 157", "atoms_with_no_defect": "In36 Ga24 Zn12 O102", "side_Å": 13.07, "film's_density_g/cm³": 6.15}, "charge": "−1", "hydrogen_is": "a hydroxyl", "atoms_within_4_Å_of_the_defect_or_described_below,_by_their_numbers_in_this_cell,_xyz_in_Å": "H 174: 0.00 0.00 0.00; O 151: 0.19 -0.78 -0.55; O 126: -0.41 2.24 0.11; Zn 68: -0.17 -0.07 -2.59; Ga 48: -1.21 -2.22 -0.66; O 156: 2.48 0.26 0.93; In 7: 2.14 -1.74 0.31; Ga 57: 0.44 2.48 -1.48; O 72: 1.52 1.12 -2.36; O 172: -2.99 0.54 0.30; O 73: -1.55 -2.35 1.19; O 153: -1.84 -1.09 -2.20; O 125: -0.65 -0.17 3.02; Zn 64: -2.25 2.31 0.65; O 82: -0.94 1.74 -2.63; In 10: -2.47 -0.78 2.07; O 157: 0.16 -3.39 -1.20; O 133: 2.64 -1.69 -1.85; In 4: 2.17 0.40 2.96; O 93: 1.12 2.20 2.78; O 152: 1.90 3.33 -0.37; Ga 51: 3.04 0.08 -2.38; In 15: 0.58 3.69 1.28; In 27: 3.46 1.91 -0.10; In 12: 1.71 -3.82 2.23", "about_this_form": ["Its H is bonded as at charge +1, and metals nearby trap the two further electrons. Except in Ga-rich films with no In, such forms nearly always lie over their site's form at +1 in HSE06, even with the Fermi level at the conduction edge.", "The film doesn't go back once this defect is undone, so its changes include a lasting rearrangement."], "nuclei": [{"nucleus": "²H of atom 174", "is": "a hydroxyl's H", "neighbours_(and_how_many_O_each_metal_has)": "nearest O at 0.973 and 2.28 Å; its O has Ga at 2.02 Å (5 O), Zn at 2.19 Å (5 O), In at 2.34 Å (4 O)", "C_Q_MHz": {"r²SCAN": 0.278, "LAK": 0.278, "HSE06": 0.279}, "η": {"r²SCAN": 0.01, "LAK": 0.01, "HSE06": 0.01}}, {"nucleus": "¹⁷O of atom 151", "is": "a hydroxyl's O", "neighbours_(and_how_many_O_each_metal_has)": "Ga at 2.02 Å (5 O), Zn at 2.19 Å (5 O), In at 2.34 Å (4 O); H at 0.973 Å", "from_the_defect_Å": 0.97, "in_the_perfect_film": "In at 2.00 Å (5 O), In at 2.05 Å (6 O), In at 2.16 Å (6 O)", "moved_from_there_Å": 2.96, "in_the_perfect_film_in_r²SCAN": {"C_Q_MHz": 5.28, "η": 0.13}, "C_Q_MHz": {"r²SCAN": -6.2, "LAK": -6.48, "HSE06": -6.22}, "η": {"r²SCAN": 0.15, "LAK": 0.14, "HSE06": 0.16}}, {"nucleus": "¹¹⁵In of atom 7", "is": "a metal with a share of the trapped electrons", "neighbours": "O at 2.13, 2.23, 2.26 and 2.34 Å; nearest metal In at 2.85 Å", "from_the_defect_Å": 2.78, "in_the_perfect_film": "O at 2.00, 2.06, 2.09, 2.12 and 2.58 Å; nearest metal In at 3.15 Å", "moved_from_there_Å": 0.37, "s_electrons_gained_in_r²SCAN": 0.11, "in_the_perfect_film_in_r²SCAN": {"C_Q_MHz": -340, "η": 0.23}, "C_Q_MHz": {"r²SCAN": -266, "LAK": -281, "HSE06": -284}, "η": {"r²SCAN": 0.08, "LAK": 0.09, "HSE06": 0.07}}, {"nucleus": "¹¹⁵In of atom 12", "is": "a metal with a share of the trapped electrons", "neighbours": "O at 2.20, 2.21, 2.30, 2.31 and 2.33 Å; nearest metal In at 2.85 Å", "from_the_defect_Å": 4.74, "in_the_perfect_film": "O at 2.05, 2.14, 2.18, 2.20, 2.25 and 2.27 Å; nearest metal In at 3.16 Å", "moved_from_there_Å": 0.27, "s_electrons_gained_in_r²SCAN": 0.09, "in_the_perfect_film_in_r²SCAN": {"C_Q_MHz": 205, "η": 0.47}, "C_Q_MHz": {"r²SCAN": 208, "LAK": 214, "HSE06": 220}, "η": {"r²SCAN": 0.54, "LAK": 0.64, "HSE06": 0.56}}], "other_atoms_within_4_Å": {"columns": "the atom (and its neighbours), its distance from the defect in Å, C_Q in MHz in the perfect film in r²SCAN, the same here in r²SCAN, LAK and HSE06, and η here in r²SCAN", "rows": ["O 126 (InGaZn) 2.28 4.08 -3.35 -3.13 -3.46 0.85", "Zn 68 (5 O, was 4 O) 2.59 33.0 19.5 20.0 19.8 0.54", "Ga 48 (5 O, was 4 O) 2.62 19.6 9.9 10.0 10.3 0.55", "O 156 (In3) 2.67 4.64 5.55 5.11 5.85 0.39", "Ga 57 (5 O) 2.93 22.8 24.2 24.2 25.1 0.83", "O 72 (Ga2Zn2) 3.02 -3.12 -3.14 -2.97 -3.31 0.43", "O 172 (In3Zn) 3.06 1.83 1.67 1.62 1.69 0.82", "O 73 (In2Ga) 3.06 5.20 5.25 4.94 5.45 0.52", "O 153 (In2GaZn, was InGaZn) 3.07 5.82 3.15 3.03 3.29 0.47", "O 125 (In2Ga, was In3Ga) 3.09 2.16 3.46 3.20 3.63 0.47", "Zn 64 (4 O) 3.29 21.2 23.3 23.7 23.7 0.41", "O 82 (Ga2Zn) 3.29 4.02 -4.27 -4.02 -4.45 0.84", "In 10 (6 O) 3.31 -355 -387 -386 -408 0.84", "O 157 (InGaZn, was In2GaZn) 3.60 2.56 4.94 4.73 5.12 0.36", "O 133 (InGa2Zn) 3.64 2.53 3.09 3.01 3.16 0.33", "In 4 (5 O, was 6 O) 3.69 286 341 338 357 0.81", "O 93 (In3Ga) 3.71 -1.73 -1.52 -1.38 -1.65 0.77", "O 152 (In2GaZn) 3.85 1.84 2.02 1.92 2.16 0.56", "Ga 51 (4 O) 3.86 18.0 14.1 14.1 14.6 0.62", "In 15 (6 O, was 5 O) 3.95 -291 225 222 236 0.57", "In 27 (5 O) 3.95 -153 217 214 229 0.81"]}, "run_times": ["r²SCAN ground state, with core levels and field gradients, in VASP, 2 runs (174 to 175 atoms): 734 to 867 s each on 16 vCPUs (AMD EPYC).", "LAK ground state, with core levels and field gradients, in VASP (175 atoms): 1,332 s on 16 vCPUs (AMD EPYC).", "HSE06 ground state, with core levels and field gradients, in VASP (175 atoms): 4,589 s on 16 vCPUs (AMD EPYC)."]}